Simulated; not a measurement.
{"formula": "Mn2UPuO8", "space_group": "Cmmm", "property": "relaxed structure and formation energy", "method": {"name": "r²SCAN+U (U = 1.7 eV on Mn and 1 eV on uranium)", "program": "dft", "known_error": "On oxides and halides of Ce and uranium in our tests, it missed measured formation enthalpies by 0.04 eV per atom on average."}, "notes": ["A learned potential took the relaxation's first steps, and DFT finished it. No distortion of lower symmetry was looked for, except any that an order of spins or orbitals brings, so the crystal may be unstable against one.", "The values with spin–orbit coupling rest on a further run, with no atom moved and the spins started along c. All the others leave it out.", "The hull is built from a list of measured and predicted phases of these elements, in the same method. Most of those were relaxed by a learned potential and then loosely by DFT, which in a few left the potential's cell as it was.", "The energies of the metals with a U, and of O₂, F₂ and Cl₂, each have a shift that is fitted to measured formation enthalpies.", "The density takes Pu's mass number as 244.", "The states at the Fermi level are averaged over about 0.1 eV.", "A label such as O1 counts that element's sites, in the structure's order.", "Our list of phases has no other structure of this formula, so none was compared.", "A partly filled 5f shell has several states in r²SCAN, and a calculation can end in one that is up to 0.1 eV per atom above the lowest, with another gap and another ranking of the magnetic orders.", "The moments on plutonium are the spins alone, without the orbital moment, which opposes the spin and is usually as large or larger. The real moments on plutonium, and their order, may be quite different, or they may vanish.", "Uranium and plutonium have no stable isotopes, so this crystal is radioactive.", "r²SCAN puts the filled 5f levels of plutonium too high and the empty ones too low, which can close a gap, and then makes its magnetic order unreliable.", "The formation energy isn't corrected for spin–orbit coupling.", "r²SCAN+U can choose the wrong magnetic order, or give one to a crystal that really has none."], "caution": "Some of these results are doubtful; see the notes after them.", "structure": {"cell": {"a": 6.601, "b": 6.538, "c": 7.022}, "sites": [["Mn", "4k", 0, 0, 0.2485], ["U", "2b", 0.5, 0, 0], ["Pu", "2c", 0.5, 0, 0.5], ["O", "4g", 0.1996, 0, 0], ["O", "4h", 0.2011, 0, 0.5], ["O", "8n", 0, 0.298, 0.2406]], "relaxed_in": "r²SCAN+U (U = 1.7 eV on Mn and 1 eV on uranium)", "before_relaxation": {"source": "a calculated one from the Alexandria database", "space_group": "Cmmm", "cell": {"a": 6.709, "b": 6.773, "c": 6.989}, "sites": [["Mn", "4k", 0, 0, 0.2483], ["U", "2b", 0.5, 0, 0], ["Pu", "2c", 0.5, 0, 0.5], ["O", "4g", 0.2035, 0, 0], ["O", "4h", 0.2083, 0, 0.5], ["O", "8n", 0, 0.3084, 0.2475]]}}, "values": {"formation_energy_eV_per_atom": -2.74, "energy_above_hull_meV_per_atom": 82, "band_gap_eV": 0.0, "states_at_fermi_level_per_eV_per_atom": 0.19, "unenhanced_sommerfeld_coefficient_mJ_per_K2_per_mol_of_atoms": 0.45, "density_g_per_cm3": 7.89, "volume_Å3_per_atom": 12.63, "magnetic_order": "ferromagnetic", "kind_of_order_is_decided_in_this_method": false, "net_moment_μB_per_formula_unit": 12.0, "band_gap_with_spin_orbit_eV": 0.0, "states_at_fermi_level_with_spin_orbit_per_eV_per_atom": 0.16, "dimensions_of_bonding": 3, "is_polar": false, "nearest_neighbours_Å": {"Mn–O": 1.95, "Pu–O": 1.97, "U–O": 1.98}, "neighbours": {"Mn": "6 O (2 at 1.95, 2 at 2.19 and 2 at 2.21 Å, the nearest two 177° apart) [MnO₆ octahedron, uneven bonds, angles 74 to 106°]", "U": "6 O (2 at 1.98 and 4 at 2.14 Å) [UO₆ octahedron, angles 76 to 104°]", "Pu": "6 O (2 at 1.97 and 4 at 2.25 Å, the nearest two 180° apart) [PuO₆ octahedron, uneven bonds, angles 72 to 108°]", "O1": "1 U at 1.98 Å and 2 Mn at 2.19 Å", "O2": "1 Pu at 1.97 Å and 2 Mn at 2.21 Å", "O3": "1 Mn at 1.95 Å, 1 U at 2.14 Å and 1 Pu at 2.25 Å"}, "shortest_distances_of_other_pairs_Å": {"Mn–Mn": 3.49, "U–Pu": 3.51, "Mn–U": 3.71, "Mn–Pu": 3.72}, "lowest_mixture_of_other_formulas": [{"formula": "Mn2UO6", "space_group": "P4_2/mnm", "share_of_atoms": 0.75, "formation_energy_eV_per_atom": -2.536, "structure_is_from": "our own calculations"}, {"formula": "PuO2", "space_group": "Fm-3m", "share_of_atoms": 0.25, "formation_energy_eV_per_atom": -3.679, "structure_is_from": "the Materials Project"}], "energy_above_that_mixture_meV_per_atom": 82}, "notes_on_the_results": {"notes": ["Through its 6 O, Mn shares edges with 2 Mn, and corners with 4 U and 4 Pu. Through its 6 O, U shares edges with 2 Pu, and corners with 8 Mn. Through its 6 O, Pu shares edges with 2 U, and corners with 8 Mn.", "The formation energy is relative to Mn's fitted energy, uranium's fitted energy, distorted δ-Pu (not its usual form, antiferromagnetic in r²SCAN, unlike the real metal) and O₂'s fitted energy.", "Occupations of the d and f shells' natural orbitals, out of 1 for each spin, with U = 1.7 eV on Mn and 1 eV on uranium: Mn, majority 0.99 × 3, 0.97, 0.73 and minority 0.16, 0.10, 0.05 × 2, 0.03; U, majority 0.40, 0.27, 0.25, 0.18, 0.16, 0.15, 0.02 and minority 0.35, 0.23, 0.19, 0.13, 0.10 × 2, 0.01. These 5f orbitals are found without spin–orbit coupling, which would mix them, so the real states are combinations of them.", "The electrons with a U may settle in several states, and this is the lowest that a search found in this cell.", "The crystal comes out as a metal with its U, which suits insulators: a U favours moments, and an order of charges or orbitals that would open a gap can be missed."]}, "run_times": {"relaxation_and_ground_state": ["The learned potential PET-OMat, first guess at the structure, which DFT may not use (12 atoms): 9 s on 4 vCPUs (AMD EPYC).", "r²SCAN+U single point, 9 runs (12 atoms, spin-polarised): from 16 s (32 k-points, light settings) to 1.7 min (256 k-points, light settings) on 4 vCPUs (Intel Xeon), summing to 8.3 min.", "r²SCAN+U single point, 33 runs (spin-polarised): from 25 s (24 atoms, 96 k-points, light settings) to 7.5 min (48 atoms, 48 k-points, light settings) on 16 vCPUs, summing to 62 min.", "r²SCAN+U search for the lowest filling of the orbitals, 2 runs (12 atoms, spin-polarised, light settings): 10 s (16 k-points) and 5.3 min (3×3×3 k-mesh) on 4 vCPUs (Intel Xeon).", "r²SCAN+U relaxation, 3 runs (spin-polarised): from 82 s (12 atoms, 108 k-points, 10 steps) to 5.7 min (24 atoms, 128 k-points, 7 steps) on 16 vCPUs (Intel Xeon), summing to 8.4 min.", "r²SCAN+U single point with band energies, 6 runs (12 atoms, 576 k-points, spin-polarised): from 50 s (bands at 10 k-points) to 98 s (bands at 376 k-points) on 16 vCPUs, summing to 7.7 min.", "r²SCAN+U single point with density of states (12 atoms, 128 k-points, 1,024-point k-mesh for the density of states, spin-polarised): 42 s on 16 vCPUs (Intel Xeon).", "r²SCAN+U+SOC single point with density of states (12 atoms, 128 k-points, 1,024-point k-mesh for the density of states): 3.4 min on 16 vCPUs (Intel Xeon).", "Together these used 23 vCPU-hours."]}}